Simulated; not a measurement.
{"formula": "Ba3RhO5", "space_group": "P4/mbm", "property": "Bader charges", "method": {"name": "r²SCAN, with Bader's analysis of the density", "program": "our DFT code", "known_error": "In our tests on over 100 crystals, our DFT code's and VASP's mean charges of an element differed by 0.01 e in the median, and by about 0.3 e at most, in perchlorates, where our DFT code's match a calculation with all the electrons."}, "notes": ["Sites are numbered by element in the order of the structure's list, and are given only where an element's atoms differ by 0.05 e or more.", "A Bader charge is not an oxidation state: in a salt it's usually smaller, and in an alloy it also counts how the atoms share the space.", "Our own script averages the atoms' charges, and gives any maximum of the density on a bond between two like atoms of a non-metal or metalloid to those atoms.", "The remaining notes are on the crystal's structure and ground state.", "r²SCAN can choose the wrong magnetic order, or give one to a crystal that really has none."], "caution": "The crystal's structure or ground state is in some doubt; see the notes after the results.", "values": {"mean_charges_e": {"Ba": 1.56, "Rh": 1.27, "O": -1.19}, "charges_of_unlike_sites_e": {"Ba1": 1.6, "Ba2": 1.54, "O1": -1.4, "O2": -1.13}, "mean_basin_volumes_Å3": {"Ba": 23.4, "Rh": 17.0, "O": 14.8}}, "structure": {"cell": {"a": 7.203, "c": 6.214}, "sites": [["Ba", "2a", 0, 0, 0], ["Ba", "4h", 0.1747, 0.6747, 0.5], ["Rh", "2d", 0, 0.5, 0], ["O", "2b", 0, 0, 0.5], ["O", "8k", 0.3668, 0.8668, 0.2126]], "relaxed_in": "r²SCAN", "starting_structure": "a calculated one from the Alexandria database"}, "ground_state": {"method": "r²SCAN", "program": "our DFT code", "energy_above_hull_meV_per_atom": 74, "magnetic_order": "ferromagnetic"}, "notes_on_the_results": {"notes": ["The remaining notes are on the crystal's structure and ground state.", "Without a U, the gap in r²SCAN of a compound with moments on an open d shell can be several times too narrow.", "The ground state leaves out spin–orbit coupling, which is strong on Rh, and can change or remove the moments, and with them the order and any gap."]}, "run_times": {"this_property": ["Our DFT code, r²SCAN single point with Bader charges (18 atoms, 150 k-points, spin-polarised): 23 s on 16 vCPUs (AMD EPYC)."]}}